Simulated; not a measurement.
{"formula": "Rh4Ge3As", "space_group": "Pm", "property": "optical response and colour of a metal", "method": {"name": "r²SCAN", "program": "dft", "known_error": "In our tests on 21 metals, its reflectance near 633 nm missed the measured one by 4 percentage points in the median, but by 19 to 28 in copper, TiN and AuAl₂, and in an earlier test by 38 in VN."}, "notes": ["The spectrum is that of independent particles, without local fields or spin–orbit coupling. The free electrons' damping isn't calculated, but taken as 0.1 eV. The transitions between bands are smeared by 0.1 eV, and their lifetimes, which would smooth peaks and dips, are left out.", "A reflectance is a flat surface's at normal incidence, and the colour is that of its mirror reflection in daylight. They and ε are means over polarisations. The film is free-standing and has that mean ε, and the sunlight is AM1.5G. The sphere is far smaller than the wavelength, and a value for a range is a mean over photon energy.", "The lowest plasmon is taken as the first energy at which ε₁ rises through zero with an ε₂ under 2, or under 5 if that zero is sharp. The strongest peak of energy loss can lie far higher. Over 8 eV ε₁ often grazes zero, so the plasmon can be many eV wide, and another zero could have counted. Its energy hasn't been tested against measurement."], "values": {"unscreened_plasma_energy_of_free_electrons_eV": 3.44, "least_unscreened_plasma_energy_over_polarisations_eV": 1.74, "polarisation_of_plasmon_and_onset": "in the direction in which the crystal conducts best", "lowest_plasmon_eV": 20.17, "interband_onset_eV": null, "reflectance_percent": {"450 nm": 48, "550 nm": 52, "633 nm": 50, "650 nm": 50}, "permittivity_at_633_nm": {"ε1": 14, "ε2": 21}, "interband_ε2": {"0.5 eV": 13, "0.75 eV": 10, "1 eV": 9.4, "1.25 eV": 12, "1.5 eV": 17, "2 eV": 21, "3 eV": 16, "5 eV": 13}, "colour_CIELAB": {"L*": 77, "a*": -2, "b*": 2, "C*": 3}, "sunlight_absorbed_by_an_opaque_piece_percent": 51, "daylight_through_a_10_nm_film_percent": 20, "width_of_hyperbolic_range_eV": 0.22, "absorption_of_a_small_sphere_in_water_um2_per_um3": {"400 to 700 nm": 11, "700 to 1350 nm": 3.6}, "mean_interband_ε2_from_800_to_2500_nm": 12}, "structure": {"cell": {"a": 5.601, "b": 3.443, "c": 6.315, "beta": 89.95}, "sites": [["Rh", "1a", 0, 0, 0], ["Rh", "1a", 0.496, 0, 0.9062], ["Rh", "1b", 0.0004, 0.5, 0.4087], ["Rh", "1b", 0.4976, 0.5, 0.5043], ["Ge", "1a", 0.3103, 0, 0.2759], ["Ge", "1a", 0.8004, 0, 0.6275], ["Ge", "1b", 0.6871, 0.5, 0.1336], ["As", "1b", 0.186, 0.5, 0.7772]], "relaxed_in": "r²SCAN", "starting_structure": "a calculated one from the Open Quantum Materials Database"}, "ground_state": {"method": "r²SCAN", "program": "dft", "energy_above_hull_meV_per_atom": 0, "magnetic_order": "none"}, "notes_on_the_results": {"notes": ["The free electrons' plasma energy is 3.44 eV (5.1 along b, 2.5 along c and 1.7 along a). The plasmon is given for light polarised in the direction in which the crystal conducts best. That polarisation's ε₁ first rises through zero at 1.02 eV, but with an ε₂ of 12 that is too damped to count as a plasmon. The lowest zero that is sharp, or has little loss, is the plasmon at 20.17 eV.", "Up to 8 eV, the mean ε₂ of the transitions between bands has a local peak of 22 at 2.2 eV. For light polarised in the direction in which the crystal conducts best, the ε₂ of the transitions between bands is already over 1 at 0.3 eV, the lowest energy that is looked at, so no onset is given. A clear window, in which it stays under 1 just above the plasmon, is looked for only where the plasmon lies under 5 eV.", "At 633 nm, by axis, ε is 5.9 + 19i along b, 15 + 26i at 25° from c and 20 + 18i at 25° from a. Depending on the polarisation, the reflectance runs from 46 to 56%, a contrast of 10 points.", "The absorption of a small sphere of it in water has no strong, clear peak between 0.5 and 5 eV, but rises to 37 μm² per μm³ by 5 eV. The sphere's plasmon needs ε₁ near −3.5 and a small ε₂.", "From 0.62 eV to 0.84 eV the crystal is hyperbolic: ε₁ is negative for one polarisation and positive for another, and in both larger in size than ε₂. The loss matters least at 0.75 eV, where ε is −23 + 14i along b and 13 + 8.0i nearly perpendicular to the bc plane. Its lower end is set by the positive ε₁, and just beyond it ε is 9.4 + 9.5i nearly perpendicular to the bc plane. Its upper end is set by the negative ε₁, and just beyond it ε is −12 + 13i along b."]}, "run_times": {"this_property": ["r²SCAN single point with independent-particle optics (8 atoms, 480 k-points, 240-point k-mesh for the optics, 122 bands, k·p interpolation between the k-points): 2.6 min on 4 vCPUs (AMD EPYC)."]}}